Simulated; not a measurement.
{"film": "Mo", "face": "Mo(111)", "precursor": "Mo(N(CH3)2)4", "co_reactants": ["SiH4"], "about": "A calculated cycle of thermal atomic layer deposition (ALD), in growth on one face of the film itself, so it says nothing of nucleation on another material. Its values are calculated, and use a measurement only where they say so. The precursor and the process may never have been tried, and volatility wasn't calculated. * marks an adsorbed species, (g) a gas and (s) a solid. Formulas show which atoms are joined, and no multiple bonds.", "caveat": "In rev-vdW-DF2's tests of this slab with Cl, CO and an adatom, a finer k-mesh than the energies' moved an energy of adsorption by up to 0.03 eV (1.5%), a wider cell (where the site was the same) by 0.010 eV (0.6%), and more held layers by 0.06 eV (3.7%), where the percentages are of those energies' mean size.", "series": ["Thermal ALD on Mo(111) with SiH4, in which the metal's precursor changes", "Thermal ALD on Mo(111) from Mo(N(CH3)2)4, in which the co-reactant changes", "Thermal ALD from Mo(N(CH3)2)4 and SiH4, in which the film or its face changes"], "conditions": "Mo(N(CH3)2)4 at 10 Pa for 2 s, then SiH4 at 100 Pa for 10 s, each followed by 5 s in vacuum.", "method": {"slab": "The slab was cut from the crystal at rev-vdW-DF2's lattice (a = 3.149 Å), and is 9.7 Å thick, with its lowest 50% of atoms held. In rev-vdW-DF2 its surface energy is 8% above that of the lowest face that was tried, (110).", "dft": "Plane-wave PAW DFT in our DFT code. Each adsorbed fragment and each step was calculated alone on a slab about 11 to 14 Å wide. Learned potentials proposed poses and paths, and rev-vdW-DF2 gave the structures and the adsorbates' harmonic vibrations. r²SCAN+rVV10, optB88-vdW and RPBE are single points on those. optB88-vdW is close kin to rev-vdW-DF2, so their agreement shows little. RPBE has no dispersion, and can leave a molecule unbound on those structures, which acts as a false barrier to its landing, so its kinetics means little for bulky precursors.", "network": "The steps were listed by rule: the loss of each ligand, the scissions of small fragments, chosen transfers of H and of ligands, and the ways to volatile products. A step outside that list may be faster. A metal complex or silane that any of our cycles doses is taken only in the pose in which it lands, even where a step makes it on the face. Some have a form that is lower by 0.2 to about 2 eV, so such a step can be far too slow. A larger ligand breaks down only by the one or two routes that a rough search with the learned potential PET-MAD found easiest, and takes H in one order. That choice matters: for one Ru precursor, adding other cycles' carbon fragments cut the growth 7 to 600 times, and the precursor's own deposition thousands of times.", "rates": "Harmonic transition-state theory, on the adsorbates' own modes less a saddle's lowest, with those under 50 cm⁻¹ raised to that, and ideal gases with their full entropy. There's no tunnelling, and equivalent paths count once. Diffusion and a molecule's landing in its adsorbed state are assumed to have no barrier. An atom joins or leaves a solid, with no barrier, as a bare adatom. On a flat face a lone one usually lies well above the solid, so the last ligand may leave more easily at a real step or island. A metal atom can also do so with one of the face's O, as at a kink, and in a further run with one halogen. Either can give etching, which may or may not be real. Where DFT's layers of a compound film's own elements, or of Al or Zn, gather into islands, atoms also pass straight between those and the solids, which can speed etching as well as growth, though a step's values are a lone adatom's. Other atoms first have to leave theirs.", "simulation": "Our own mean-field rate equations, with 15 sites a nm² and nothing fitted to measurements, ran from the clean face for up to 100 cycles. Residues can go on building up for thousands, so even a growth that isn't marked as still changing may later fall, or stop. By-products never return, one with a metal, Si or B but no C or H leaves no faster than its vapour pressure in that functional allows (where it isn't also a reactant, and the calculated solids and 100 Pa of O2 can make it up; RPBE's is often many powers of ten above the others', and can give false etching), and the face keeps its structure. In a cycle, residues stay on top and block the face, and a solid that their chemical potentials favour is only noted. The precursor was also run by itself, on the steps that all its cycles on this face share, and once more with its metal's carbides, nitrides, oxides and phosphides free to grow and one atomic layer of the film within reach. Any carbon of its own can also become graphite, with no barrier, in a third such run, and in no other. In those three its own O, and its N except on a nitride, are crowded as its other fragments are. No other solid has a surface of its own, so the model can miss the growth of an oxide that ends a real window. The cycles ended sooner only where they repeated exactly, or were very slow to integrate. Any others are marked as still changing if their deposit varied by over 5% plus 0.005 atoms a nm² in the last 30, unless they swing. A swing's mean can depend on the time steps. Si or B that nothing takes up stays adsorbed, so its dose limits itself by assumption. Bare foreign adatoms that are under 1e-20 a site name no solid, unless the face also holds islands of them, or bare carbon chains.", "crowding": "A fragment's binding weakens as in DFT's layers of it, or of one with the same two or more atoms other than H, and steeply beyond the densest, which a small cell can make too sharp for a large ligand. Any other, and NH3, is raised by the layer's spreading pressure times its van der Waals footprint, and if it's volatile by at most its binding. Any attraction in DFT's layers is left out, unless single atoms gather into islands. A gas with a calculated vapour pressure counts as volatile above 1e-4 Pa, a sharp switch that can itself start or stop the growth. Only this cycle's own layers lend their curves, so another cycle on this face may crowd the same fragment differently. A molecule that may lie on top of the layer takes almost no room, so one that evaporates slowly can pile up past a layer. A metal complex's saddle is raised as its reactants are, and any other by the mean of its two sides. There are no hydrogen bonds between unlike species, so NH3 and H2O are hindered too much. In 5678 of our rev-vdW-DF2 calculations of a fragment or a saddle in a layer of another, made after this rule was chosen, the mean rise was 0.52 eV, and 0.80 eV by this rule, whose mean error was 0.50 eV (77% of the rises' mean size). 40% of those layers were of O, CO, Cl or F, and 75% on pure metals. A full layer can jam, since a step's products need their whole size in it, which can give a false lack of growth. Growth can be very sensitive to those sizes: making one residue 7% smaller cut one cycle's a hundredfold, and giving fragments that differ only in H their own sizes, in place of one, moved some onsets by over 200 K, in several functionals alike. The model also assumes that H crowds only H, that bare metal atoms crowd only each other, that a co-reactant's own O, N, halogen, Si, B, Al or Zn species crowd only each other (but for O beside a halide or oxide precursor), and that all the rest crowd each other. In DFT's layers those groups do crowd each other. The assumption stands in for a real layer's defects and for reactions on top of it, so the groups' amounts can add up to more than a real face holds. One further run has a single group. Where a layer was calculated in two cells, and its lone fragment binds more strongly in the wider one than in the narrower, that gain is left out, as is any smaller repulsion."}, "checks_against_measurements": ["This model missed our pass mark against published processes (70% of each outcome right, and temperatures within 50 K, better than guessing their median and 75% in order). So did an earlier version, whose cases guided its changes. It ran at its own doses, on flat faces, and is fitted to no case, but wasn't built blind to any. Growth counted, self-limited or not, at any temperature that the paper tried, unless one foreign solid stayed favoured. The figures are rev-vdW-DF2's. Its new cases are too few for a pass. Of 6 processes that grew the metal, it grew it in 3, but all of those are just old cases with one more dose. In 6 that grew an oxide or a nitride, it grew no metal, but nothing else either. For 7 precursors, its temperatures of decomposition were a mean 219 K from the published ones (42% of the absolute temperature; +162 K with its sign), or 120 K (23%; +40 K) if their carbon can become graphite, against 85 K for guessing their median. Many of the published ones are only upper bounds, and one is disputed. On the old cases, which are no test of the changes, it grew the metal in 19 of the 24 that did (RPBE in 4, and rev-vdW-DF2 in 2 if every adsorbate crowds every other), and wrongly in 3 of the 11 that didn't. It was off by 78 K (16%; +58 K) in 18 lowest reported temperatures of growth, against 47 K for guessing, and by 267 K (50%; +255 K) in 8 of decomposition, or 126 K (24%; +37 K) with graphite, against 86 K. Temperatures outside 50 to 650 °C count as those ends, and without graphite 9 of the 15 precursors didn't decompose below 650 °C. Most of the processes that grew the metal burn the ligands of Ru, Rh or Ir, and none confirms the model's growth from a chloride, or of a silicide or an aluminide.", "The model also missed our pass mark on published processes for Co, Cu, Ni, Pt, W and four nitrides, with no silicide or aluminide among them. They were listed beforehand, but the model was then changed after runs on closely related cycles, and a few weren't calculated. In rev-vdW-DF2 it grew the metal in 13 of 15 that did (7 if every adsorbate crowds every other, and 4 in RPBE), though two of those were only a Cu precursor's own decomposition. The count stayed at 13 until more of nitrogen's steps were added, which made it 14, but that came after these results had been seen, so the gain is no test. It grew the metal in just 2 of 12 more that had been set aside as poorer tests. It grew a conducting nitride in 2 of 10 that did, and only from 450 °C. Of 28 that gave an oxide, another nitride or nothing, it wrongly grew the conductor in 11 (4 with that crowding), and nothing in 14. With O₂ or O₃ as the only co-reactant, all 12 processes of Co, Cu, Ni and W really gave oxides, but it gave the metal in 7. It was off by a mean 122 K (23% of the absolute temperature; +89 K with its sign) in 11 lowest reported temperatures of growth, most of all on the nitrides, against 79 K for guessing their median. In 11 temperatures of decomposition, many only bounds and none on Cu or Ni, it was off by 264 K (51%; +264 K), or 135 K (26%; +84 K) with graphite, against 66 K. Those figures count as 650 °C the 2 that didn't grow below that, and the 7 that didn't decompose (1 with graphite).", "Against the tabulated enthalpies of 26 whole reactions of 12 precursors (halides, carbonyls and RuO₄), for each molecule of precursor, the mean absolute error was 1.57 eV (47% of the mean size) in rev-vdW-DF2, 1.59 (47%) in r²SCAN+rVV10, 1.94 (57%) in optB88-vdW and 1.76 (52%) in RPBE. Every one was too far uphill in every method, so the methods' spread doesn't show this error. VASP repeated three of them in all but RPBE, and was a further 0.05 to 0.36 eV uphill (2% to 13% of the error). In rev-vdW-DF2, 93 differences between them of over 0.3 eV (5.1 on average) were 15% off, and 95% had the right sign. So rev-vdW-DF2 missed our pass mark (0.5 eV and 15%). For 3 that burn two precursors' ligands, the mean absolute error was 5.53 eV (8.9% of the mean size) in rev-vdW-DF2, 4.46 (7.1%) in r²SCAN+rVV10, 5.67 (9.1%) in optB88-vdW and 4.88 (7.8%) in RPBE. So rev-vdW-DF2 missed our pass mark (the same).", "Against 15 barriers of small molecules on Ru, Rh, Ir and NiAl, derived from measurements (three are those of functionals that match molecular beams, one of them RPBE), the mean absolute error was 0.41 eV (46% of the mean size) in rev-vdW-DF2, 0.50 (55%) in r²SCAN+rVV10, 0.35 (39%) in optB88-vdW and 0.16 (18%) in RPBE. On average rev-vdW-DF2 put the 7 from the gas 0.56 eV (77%) too low, the 5 splittings on the surface 0.29 eV (31%) too low and the 3 recombinations 0.28 eV (22%) too high. In rev-vdW-DF2, 29 differences between them of over 0.2 eV (0.87 on average) were 58% off, and 86% had the right sign. So rev-vdW-DF2 missed our pass mark (0.2 eV and 25%, with differences under 50% off and 85% right in sign). RPBE met it. Trends between faces are barely tested. No measured case had a halogen, a precursor or a large ligand, or was on Mo or a silicide.", "Against 9 binding energies of H, O and small molecules on Ru, Rh and Ir, derived from measurements, the mean absolute error was 0.33 eV (29% of the mean size) in rev-vdW-DF2, 0.49 (43%) in r²SCAN+rVV10, 0.33 (29%) in optB88-vdW and 0.29 (25%) in RPBE. In rev-vdW-DF2, all of them were too strong. RPBE's error is mostly that of NH₃ and two alkanes, which it binds too weakly or not at all. In rev-vdW-DF2, 7 differences between them of over 0.2 eV (0.61 on average) were 25% off, and 100% had the right sign. So rev-vdW-DF2 missed our pass mark (0.2 eV and 25%, with differences under 50% off and 85% right in sign). Trends between faces are barely tested. No measured case had a halogen, a precursor or a large ligand, or was on Mo or a compound."], "this_network": {"fragments": 58, "steps": {"with a saddle": 89, "with no saddle on their lowest proposed path": 2, "left out for want of a value": 1}, "layers": 15, "left_out": ["Mo(N(CH3)2)4* + H* → Mo(N(CH3)2)3* + HN(CH3)2*"]}, "how_steps_are_given": "Each functional's list is the reaction energy and the barrier (electronic, in eV), and log10 of the rate constant per second at 200, 300 and 400 °C. All are for the bare face, and count from reactants that lie apart, so crowding changes them. A rate is the constant times each reactant's coverage, and a landing's is for one site at its dose's pressure. The bonds and the prefactor are rev-vdW-DF2's, and the prefactor goes with the electronic barrier at 300 °C. The lists of fastest steps rank only scissions, chosen transfers and desorption, and not additions or most other reverse steps, which may be faster.", "cycle": {"simulation": "rev-vdW-DF2's at 400 °C", "outcome": "no growth of Mo, with solid MoSi2 favoured", "route": "A closed route for one unit of film, which doesn't run at any useful rate. It's pieced together from the commonest steps in any of that simulation's cycles, with a preference for taking up a co-reactant and for ordinary by-products.", "net": {"reaction": "Mo(N(CH3)2)4(g) + 2 SiH4(g) → Mo(s) + 2 SiH3N(CH3)2(g) + 2 CH2NH(g) + 2 CH4(g)", "electronic energy, and free energy at 200, 300 and 400 °C with each gas at 1 bar, in eV": {"rev-vdW-DF2": [-1.15, -3.52, -4.0, -4.47], "r²SCAN+rVV10": [-1.16, -3.53, -4.01, -4.49], "optB88-vdW": [-0.99, -3.35, -3.84, -4.31], "RPBE": [-1.76, -4.13, -4.61, -5.08]}, "agreement": "The functionals agree on the sign at 300 °C, where they differ by up to 0.77 eV, or 19% of its mean size.", "by_other_methods": {"about": "Enthalpy at 298 K, partly from measurement. The gases and the solid's free atoms are in each method, in Gaussians, with rev-vdW-DF2's vibrations. The atoms condense by their elements' measured enthalpies of sublimation (CRC Handbook, 2000), and a compound forms from its elements in rev-vdW-DF2. It has no spin–orbit coupling, whose lowering of a heavy atom would put deposition further downhill. No rate or simulation uses it. Against the tabulated enthalpies of 12 reductions of gaseous halides and oxides by H₂, the mean absolute error was 0.46 eV (20% of the mean size) in ωB97M-V, 0.55 (23%) in ωB97M(2) and 0.35 (15%) in CCSD(T). So ωB97M-V missed our pass mark (0.5 eV and 15%). On the 26 reactions by which the slabs' methods were checked, the mean absolute error was 0.72 eV (21% of the mean size) in ωB97M-V, 0.85 (25%) in ωB97M(2) and 0.32 (9.4%) in CCSD(T). On the 3 that burn ligands, the mean absolute error was 1.68 eV (2.7% of the mean size) in ωB97M-V, 1.68 (2.7%) in ωB97M(2) and 0.32 (2.1%) in CCSD(T) (on the 1 that gave a value). No scored case had Rh or Ir.", "enthalpy_at_25_°C_eV": {"CCSD(T)": -2.18, "ωB97M-V": -2.39, "ωB97M(2)": -1.92}}}, "doses": [{"dose": "Mo(N(CH3)2)4", "sum": "Mo(N(CH3)2)4(g) + 2 Si* → Mo(s) + 2 SiH3N(CH3)2(g) + 2 CH2NH(g) + C2*", "steps": [{"step": "Mo(N(CH3)2)4(g) → Mo(N(CH3)2)4*", "rev-vdW-DF2": [-3.58, 0.0, 3.7, 3.6, 3.6], "r²SCAN+rVV10": [-4.0, 0.0, 3.7, 3.6, 3.6], "optB88-vdW": [-3.58, 0.0, 3.7, 3.6, 3.6], "RPBE": [-0.41, 0.0, -1.1, -1.6, -2.0]}, {"step": "Mo(N(CH3)2)4* → Mo(N(CH3)2)3* + N(CH3)2*", "rev-vdW-DF2": [-3.11, 0.01, 12.4, 12.4, 12.5], "r²SCAN+rVV10": [-3.28, 0.02, 12.3, 12.4, 12.4], "optB88-vdW": [-3.07, 0.0, 12.5, 12.6, 12.6], "RPBE": [-3.34, 0.0, 12.9, 12.9, 12.8], "bonds_at_the_saddle": "Mo–N 2.57 Å", "log10_prefactor": 12.6}, {"step": "Mo(N(CH3)2)3* → Mo(N(CH3)2)2* + N(CH3)2*", "rev-vdW-DF2": [-0.51, 0.08, 12.1, 12.3, 12.3], "r²SCAN+rVV10": [-0.63, 0.09, 12.0, 12.1, 12.3], "optB88-vdW": [-0.45, 0.07, 12.2, 12.4, 12.4], "RPBE": [-0.52, 0.0, 13.0, 13.0, 13.0], "bonds_at_the_saddle": "Mo–N 2.74 Å", "log10_prefactor": 13.0}, {"step": "Mo(N(CH3)2)2* → Mo(CH3NCH2)(N(CH3)2)* + H*", "rev-vdW-DF2": [-0.17, 0.47, 9.4, 10.0, 10.5], "r²SCAN+rVV10": [-0.28, 0.49, 9.1, 9.8, 10.3], "optB88-vdW": [-0.06, 0.55, 8.6, 9.3, 9.9], "RPBE": [0.01, 0.57, 8.3, 9.1, 9.7], "bonds_at_the_saddle": "C–H 1.57 Å", "log10_prefactor": 14.1}, {"step": "Mo(CH3NCH2)(N(CH3)2)* → Mo(N(CH3)2)* + CH3NCH2*", "rev-vdW-DF2": [-0.05, 0.63, 6.5, 7.7, 8.6], "r²SCAN+rVV10": [-0.04, 0.69, 5.9, 7.2, 8.2], "optB88-vdW": [-0.08, 0.55, 7.3, 8.4, 9.2], "RPBE": [-0.04, 0.48, 8.2, 9.1, 9.8], "bonds_at_the_saddle": "Mo–N 2.76 Å", "log10_prefactor": 13.3}, {"step": "Mo(N(CH3)2)* → Mo(CH3NCH2)* + H*", "rev-vdW-DF2": [-0.02, 0.55, 8.1, 8.9, 9.5], "r²SCAN+rVV10": [-0.1, 0.54, 8.2, 9.0, 9.6], "optB88-vdW": [0.04, 0.63, 7.2, 8.2, 8.9], "RPBE": [0.2, 0.62, 7.4, 8.3, 9.0], "bonds_at_the_saddle": "C–H 1.56 Å", "log10_prefactor": 13.8}, {"step": "Mo(CH3NCH2)* → Mo* + CH3NCH2*", "rev-vdW-DF2": [-0.06, 0.65, 6.1, 7.4, 8.3], "r²SCAN+rVV10": [-0.03, 0.71, 5.5, 6.8, 7.8], "optB88-vdW": [-0.06, 0.61, 6.5, 7.7, 8.5], "RPBE": [0.01, 0.52, 7.5, 8.5, 9.2], "bonds_at_the_saddle": "Mo–N 2.76 Å", "log10_prefactor": 13.1}, {"step": "CH3NCH2* → CH3NCH* + H*", "times": "2", "rev-vdW-DF2": [-0.12, 0.51, 9.1, 9.9, 10.4], "r²SCAN+rVV10": [-0.21, 0.52, 9.0, 9.8, 10.3], "optB88-vdW": [-0.04, 0.55, 8.7, 9.5, 10.1], "RPBE": [0.03, 0.49, 9.3, 10.1, 10.5], "bonds_at_the_saddle": "C–H 1.62 Å", "log10_prefactor": 14.3}, {"step": "CH3NCH* → CH3NC* + H*", "times": "2", "rev-vdW-DF2": [-0.39, 0.32, 10.4, 10.8, 11.1], "r²SCAN+rVV10": [-0.42, 0.34, 10.2, 10.7, 11.0], "optB88-vdW": [-0.38, 0.37, 9.9, 10.4, 10.8], "RPBE": [-0.42, 0.34, 10.2, 10.7, 11.0], "bonds_at_the_saddle": "C–H 1.44 Å", "log10_prefactor": 13.7}, {"step": "CH3NC* → CH2NC* + H*", "times": "2", "rev-vdW-DF2": [-0.07, 0.69, 6.4, 7.5, 8.2], "r²SCAN+rVV10": [-0.15, 0.68, 6.6, 7.6, 8.3], "optB88-vdW": [-0.03, 0.78, 5.5, 6.7, 7.6], "RPBE": [0.06, 0.85, 4.8, 6.1, 7.1], "bonds_at_the_saddle": "C–H 1.49 Å", "log10_prefactor": 13.6}, {"step": "CH2NC* → CHNC* + H*", "times": "2", "rev-vdW-DF2": [-0.32, 0.39, 10.1, 10.6, 10.9], "r²SCAN+rVV10": [-0.38, 0.38, 10.1, 10.6, 11.0], "optB88-vdW": [-0.3, 0.44, 9.6, 10.1, 10.6], "RPBE": [-0.4, 0.35, 10.5, 10.9, 11.2], "bonds_at_the_saddle": "C–H 1.51 Å", "log10_prefactor": 14.0}, {"step": "CHNC* → CN* + CH*", "times": "2", "rev-vdW-DF2": [-0.98, 0.66, 6.6, 7.7, 8.6], "r²SCAN+rVV10": [-1.08, 0.63, 6.9, 8.0, 8.8], "optB88-vdW": [-0.92, 0.7, 6.1, 7.3, 8.2], "RPBE": [-0.73, 0.83, 4.8, 6.2, 7.3], "bonds_at_the_saddle": "N–C 1.79 Å", "log10_prefactor": 13.5}, {"step": "CH* → C* + H*", "times": "2", "rev-vdW-DF2": [0.03, 0.78, 6.3, 7.5, 8.4], "r²SCAN+rVV10": [-0.04, 0.78, 6.2, 7.5, 8.4], "optB88-vdW": [0.02, 0.84, 5.6, 7.0, 7.9], "RPBE": [0.0, 0.78, 6.3, 7.5, 8.4], "bonds_at_the_saddle": "C–H 1.49 Å", "log10_prefactor": 14.4}, {"step": "CN* + H* → CNH*", "times": "2", "rev-vdW-DF2": [0.64, 1.51, -3.0, -0.2, 1.8], "r²SCAN+rVV10": [0.74, 1.62, -4.1, -1.1, 1.0], "optB88-vdW": [0.62, 1.56, -3.5, -0.6, 1.4], "RPBE": [0.58, 1.54, -3.3, -0.5, 1.5], "bonds_at_the_saddle": "N–H 1.32 Å", "log10_prefactor": 13.1}, {"step": "CNH* + H* → CHNH*", "times": "2", "rev-vdW-DF2": [0.4, 0.73, 5.1, 6.5, 7.5], "r²SCAN+rVV10": [0.46, 0.77, 4.7, 6.1, 7.1], "optB88-vdW": [0.41, 0.77, 4.6, 6.1, 7.1], "RPBE": [0.43, 0.76, 4.8, 6.2, 7.2], "bonds_at_the_saddle": "C–H 1.43 Å", "log10_prefactor": 12.9}, {"step": "CHNH* + H* → CH2NH*", "times": "2", "rev-vdW-DF2": [0.07, 0.63, 5.6, 6.9, 7.7], "r²SCAN+rVV10": [0.14, 0.7, 4.8, 6.2, 7.2], "optB88-vdW": [-0.03, 0.58, 6.2, 7.3, 8.1], "RPBE": [-0.17, 0.44, 7.7, 8.6, 9.2], "bonds_at_the_saddle": "C–H 1.64 Å", "log10_prefactor": 12.4}, {"step": "CH2NH* → CH2NH(g)", "times": "2", "rev-vdW-DF2": [2.38, 2.38, -7.5, -3.1, -0.2], "r²SCAN+rVV10": [2.62, 2.62, -10.0, -5.2, -1.9], "optB88-vdW": [2.33, 2.33, -6.9, -2.7, 0.2], "RPBE": [1.61, 1.61, 0.8, 3.7, 5.7], "log10_prefactor": 17.8}, {"step": "Si* + H* → SiH*", "times": "2", "rev-vdW-DF2": [0.44, 0.59, 6.9, 8.0, 8.7], "r²SCAN+rVV10": [0.5, 0.65, 6.2, 7.4, 8.2], "optB88-vdW": [0.44, 0.61, 6.7, 7.8, 8.6], "RPBE": [0.44, 0.6, 6.7, 7.8, 8.6], "bonds_at_the_saddle": "Si–H 1.81 Å", "log10_prefactor": 13.1}, {"step": "SiH* + H* → SiH2*", "times": "2", "rev-vdW-DF2": [0.32, 0.42, 8.2, 9.0, 9.6], "r²SCAN+rVV10": [0.37, 0.46, 7.9, 8.7, 9.3], "optB88-vdW": [0.32, 0.45, 8.0, 8.9, 9.4], "RPBE": [0.33, 0.44, 8.0, 8.9, 9.5], "bonds_at_the_saddle": "Si–H 1.82 Å", "log10_prefactor": 12.8}, {"step": "N(CH3)2* + SiH2* → SiH2N(CH3)2*", "times": "2", "rev-vdW-DF2": [0.06, 0.68, 5.5, 6.8, 7.8], "r²SCAN+rVV10": [0.13, 0.85, 3.7, 5.4, 6.5], "optB88-vdW": [0.06, 0.66, 5.8, 7.0, 8.0], "RPBE": [-0.06, 0.43, 8.2, 9.0, 9.7], "bonds_at_the_saddle": "N–Si 2.60 Å", "log10_prefactor": 12.9}, {"step": "SiH2N(CH3)2* + H* → SiH3N(CH3)2*, with no saddle by assumption", "times": "2", "note": "Many starts of SiH3N(CH3)2* fell apart as they relaxed on the learned potential PET-MAD, so the simulation lets it split and rejoin with no saddle, beside any path that has one. DFT didn't test that.", "reaction_energy_eV": {"rev-vdW-DF2": 1.57, "r²SCAN+rVV10": 1.81, "optB88-vdW": 1.4, "RPBE": 1.52}}, {"step": "SiH3N(CH3)2* → SiH3N(CH3)2(g)", "times": "2", "rev-vdW-DF2": [2.28, 2.28, -6.3, -2.1, 0.9], "r²SCAN+rVV10": [2.56, 2.56, -9.3, -4.6, -1.3], "optB88-vdW": [2.23, 2.23, -5.8, -1.6, 1.2], "RPBE": [1.17, 1.17, 5.6, 7.7, 9.2], "log10_prefactor": 18.0}, {"step": "2 C* → C2*", "rev-vdW-DF2": [-0.78, 1.27, -0.8, 1.6, 3.3], "r²SCAN+rVV10": [-0.82, 1.28, -0.8, 1.6, 3.2], "optB88-vdW": [-0.76, 1.18, 0.2, 2.4, 4.0], "RPBE": [-0.76, 1.16, 0.5, 2.6, 4.2], "bonds_at_the_saddle": "C–C 3.21 Å", "log10_prefactor": 12.8}, {"step": "Mo* → Mo(s)", "reaction_energy_eV": {"rev-vdW-DF2": -0.21, "r²SCAN+rVV10": -0.24, "optB88-vdW": -0.19, "RPBE": -0.17}}]}, {"dose": "SiH4", "sum": "2 SiH4(g) + C2* → 2 CH4(g) + 2 Si*", "steps": [{"step": "SiH4(g) → SiH4*", "times": "2", "rev-vdW-DF2": [-0.51, 0.0, 5.2, 5.1, 5.1], "r²SCAN+rVV10": [-0.59, 0.0, 5.2, 5.1, 5.1], "optB88-vdW": [-0.49, 0.0, 5.2, 5.1, 5.1], "RPBE": [-0.01, 0.0, 3.5, 3.6, 3.8]}, {"step": "C2* → 2 C*", "rev-vdW-DF2": [0.78, 2.05, -8.8, -5.0, -2.3], "r²SCAN+rVV10": [0.82, 2.1, -9.3, -5.4, -2.7], "optB88-vdW": [0.76, 1.94, -7.6, -4.0, -1.5], "RPBE": [0.76, 1.92, -7.4, -3.8, -1.3], "bonds_at_the_saddle": "C–C 3.21 Å", "log10_prefactor": 13.1}, {"step": "SiH4* → SiH3* + H*, with no saddle by assumption", "times": "2", "note": "Many starts of SiH4* fell apart as they relaxed on the learned potential PET-MAD, so the simulation lets it split and rejoin with no saddle, beside any path that has one. DFT didn't test that.", "reaction_energy_eV": {"rev-vdW-DF2": -2.65, "r²SCAN+rVV10": -3.06, "optB88-vdW": -2.43, "RPBE": -2.51}}, {"step": "SiH3* → SiH2* + H*", "times": "2", "rev-vdW-DF2": [-0.22, 0.26, 10.8, 11.3, 11.6], "r²SCAN+rVV10": [-0.25, 0.26, 10.9, 11.3, 11.6], "optB88-vdW": [-0.22, 0.29, 10.6, 11.0, 11.4], "RPBE": [-0.22, 0.27, 10.7, 11.2, 11.5], "bonds_at_the_saddle": "Si–H 1.83 Å", "log10_prefactor": 13.6}, {"step": "SiH2* → SiH* + H*", "times": "2", "rev-vdW-DF2": [-0.32, 0.11, 12.2, 12.4, 12.5], "r²SCAN+rVV10": [-0.37, 0.09, 12.3, 12.5, 12.6], "optB88-vdW": [-0.32, 0.12, 12.0, 12.2, 12.4], "RPBE": [-0.33, 0.11, 12.1, 12.3, 12.5], "bonds_at_the_saddle": "Si–H 1.82 Å", "log10_prefactor": 13.3}, {"step": "SiH* → Si* + H*", "times": "2", "rev-vdW-DF2": [-0.44, 0.15, 11.8, 12.1, 12.2], "r²SCAN+rVV10": [-0.5, 0.15, 11.8, 12.1, 12.2], "optB88-vdW": [-0.44, 0.16, 11.7, 12.0, 12.2], "RPBE": [-0.44, 0.16, 11.7, 12.0, 12.2], "bonds_at_the_saddle": "Si–H 1.81 Å", "log10_prefactor": 13.4}, {"step": "C* + H* → CH*", "times": "2", "rev-vdW-DF2": [-0.03, 0.75, 5.6, 7.0, 7.9], "r²SCAN+rVV10": [0.04, 0.82, 4.9, 6.4, 7.4], "optB88-vdW": [-0.02, 0.82, 4.9, 6.4, 7.4], "RPBE": [0.0, 0.77, 5.4, 6.8, 7.8], "bonds_at_the_saddle": "C–H 1.49 Å", "log10_prefactor": 13.6}, {"step": "CH* + H* → CH2*", "times": "2", "rev-vdW-DF2": [0.5, 0.77, 4.8, 6.3, 7.2], "r²SCAN+rVV10": [0.56, 0.82, 4.3, 5.8, 6.9], "optB88-vdW": [0.43, 0.84, 4.1, 5.6, 6.7], "RPBE": [0.35, 0.78, 4.7, 6.1, 7.1], "bonds_at_the_saddle": "C–H 1.43 Å", "log10_prefactor": 13.0}, {"step": "CH2* + H* → CH3*", "times": "2", "rev-vdW-DF2": [0.08, 0.78, 4.5, 5.9, 6.9], "r²SCAN+rVV10": [0.08, 0.85, 3.8, 5.3, 6.4], "optB88-vdW": [0.07, 0.83, 3.9, 5.4, 6.5], "RPBE": [0.05, 0.82, 4.0, 5.5, 6.6], "bonds_at_the_saddle": "C–H 1.61 Å", "log10_prefactor": 12.8}, {"step": "CH3* + H* → CH4*", "times": "2", "rev-vdW-DF2": [0.36, 1.0, 3.0, 5.0, 6.3], "r²SCAN+rVV10": [0.49, 1.17, 1.3, 3.5, 5.1], "optB88-vdW": [0.31, 1.01, 3.0, 4.9, 6.3], "RPBE": [0.09, 0.86, 4.6, 6.2, 7.4], "bonds_at_the_saddle": "C–H 1.59 Å", "log10_prefactor": 13.8}, {"step": "CH4* → CH4(g)", "times": "2", "rev-vdW-DF2": [0.18, 0.18, 11.3, 11.5, 11.6], "r²SCAN+rVV10": [0.27, 0.27, 10.4, 10.7, 10.9], "optB88-vdW": [0.2, 0.2, 11.1, 11.3, 11.4], "RPBE": [-0.12, 0.0, 13.0, 13.1, 13.1], "log10_prefactor": 13.1}]}]}, "competing_reactions": {"fastest_steps_of_each_reactant_and_ligand": {"Mo(N(CH3)2)4*": [{"step": "Mo(N(CH3)2)4* → Mo(N(CH3)2)3* + N(CH3)2*", "values": "as above"}, {"step": "Mo(N(CH3)2)4* → Mo(CH3NCH2)(N(CH3)2)3* + H*", "rev-vdW-DF2": [-1.06, 0.31, 11.3, 11.5, 11.7], "r²SCAN+rVV10": [-1.22, 0.33, 11.1, 11.4, 11.5], "optB88-vdW": [-0.95, 0.33, 11.2, 11.4, 11.6], "RPBE": [-0.78, 0.28, 11.7, 11.8, 11.9], "bonds_at_the_saddle": "C–H 1.52 Å", "log10_prefactor": 14.3}, {"step": "Mo(N(CH3)2)4* → Mo(N(CH3)2)4(g)", "rev-vdW-DF2": [3.58, 3.58, -16.0, -9.5, -4.9], "r²SCAN+rVV10": [4.0, 4.0, -20.5, -13.2, -8.1], "optB88-vdW": [3.58, 3.58, -16.0, -9.5, -4.9], "RPBE": [0.41, 0.41, 13.0, 13.1, 13.1], "log10_prefactor": 22.0}], "SiH4*": [{"step": "SiH4* → SiH3* + H*", "note": "Its lowest proposed path had no saddle. Any further barrier is the height of a pose on that path over the lowest one.", "rev-vdW-DF2": [-2.65, 0.0, 13.0, 13.1, 13.1], "r²SCAN+rVV10": [-3.06, 0.0, 13.0, 13.1, 13.1], "optB88-vdW": [-2.43, 0.0, 13.0, 13.1, 13.1], "RPBE": [-2.51, 0.0, 13.0, 13.1, 13.1], "log10_prefactor": 13.1}, {"step": "SiH4* → SiH4(g)", "rev-vdW-DF2": [0.51, 0.51, 9.4, 10.2, 10.8], "r²SCAN+rVV10": [0.59, 0.59, 8.5, 9.5, 10.1], "optB88-vdW": [0.49, 0.49, 9.6, 10.4, 10.9], "RPBE": [0.01, 0.01, 13.0, 13.1, 13.1], "log10_prefactor": 14.7}], "N(CH3)2*": [{"step": "N(CH3)2* → CH3NCH2* + H*", "rev-vdW-DF2": [-0.3, 0.61, 7.2, 8.2, 8.8], "r²SCAN+rVV10": [-0.33, 0.66, 6.7, 7.7, 8.5], "optB88-vdW": [-0.26, 0.68, 6.5, 7.6, 8.4], "RPBE": [-0.24, 0.64, 6.9, 7.9, 8.6], "bonds_at_the_saddle": "C–H 1.55 Å", "log10_prefactor": 13.6}]}, "the_precursor_alone": {"about": "One dose and purge of the precursor on the clean face at 400 °C, in rev-vdW-DF2's simulation.", "gases_given_off_less_taken_up_per_nm2": {"H2(g)": 17, "N2(g)": 2.8, "Mo(N(CH3)2)4(g)": -1.5, "CH3NCH2(g)": 0.35}, "left_on_each_nm2": {"C2*": 5.7, "Mo*": 0.97, "N*": 0.13, "C*": 0.051}, "one_of_its_routes": "Mo(N(CH3)2)4(g) → Mo(s) + 12 H2(g) + 2 N2(g) + 4 C2*", "steps": [{"step": "Mo(N(CH3)2)4(g) → Mo(N(CH3)2)4*", "values": "as above"}, {"step": "Mo(N(CH3)2)4* → Mo(N(CH3)2)3* + N(CH3)2*", "values": "as above"}, {"step": "Mo(N(CH3)2)3* → Mo(N(CH3)2)2* + N(CH3)2*", "values": "as above"}, {"step": "Mo(N(CH3)2)2* → Mo(CH3NCH2)(N(CH3)2)* + H*", "values": "as above"}, {"step": "Mo(CH3NCH2)(N(CH3)2)* → Mo(N(CH3)2)* + CH3NCH2*", "values": "as above"}, {"step": "Mo(N(CH3)2)* → Mo(CH3NCH2)* + H*", "values": "as above"}, {"step": "Mo(CH3NCH2)* → Mo* + CH3NCH2*", "values": "as above"}, {"step": "N(CH3)2* → CH3NCH2* + H*", "times": "2", "values": "as above"}, {"step": "CH3NCH2* → CH3NCH* + H*", "times": "4", "values": "as above"}, {"step": "CH3NCH* → CH3NC* + H*", "times": "4", "values": "as above"}, {"step": "CH3NC* → CH2NC* + H*", "times": "4", "values": "as above"}, {"step": "CH2NC* → CHNC* + H*", "times": "4", "values": "as above"}, {"step": "CHNC* → CN* + CH*", "times": "4", "values": "as above"}, {"step": "CN* → C* + N*", "times": "4", "rev-vdW-DF2": [-0.18, 0.78, 5.0, 6.4, 7.4], "r²SCAN+rVV10": [-0.16, 0.86, 4.1, 5.7, 6.8], "optB88-vdW": [-0.2, 0.79, 5.0, 6.4, 7.4], "RPBE": [-0.17, 0.79, 4.9, 6.3, 7.3], "bonds_at_the_saddle": "C–N 1.98 Å", "log10_prefactor": 13.3}, {"step": "CH* → C* + H*", "times": "4", "values": "as above"}, {"step": "2 C* → C2*", "times": "4", "values": "as above"}, {"step": "2 H* → H2*", "times": "12", "rev-vdW-DF2": [0.9, 1.0, 2.9, 4.7, 6.0], "r²SCAN+rVV10": [1.05, 1.12, 1.6, 3.7, 5.1], "optB88-vdW": [0.91, 1.03, 2.6, 4.5, 5.8], "RPBE": [0.9, 1.0, 2.9, 4.7, 6.0], "bonds_at_the_saddle": "H–H 1.21 Å", "log10_prefactor": 13.5}, {"step": "H2* → H2(g)", "times": "12", "rev-vdW-DF2": [0.22, 0.22, 12.4, 12.7, 12.9], "r²SCAN+rVV10": [0.3, 0.3, 11.6, 12.0, 12.3], "optB88-vdW": [0.19, 0.19, 12.8, 13.0, 13.1], "RPBE": [0.03, 0.03, 13.0, 13.1, 13.1], "log10_prefactor": 14.7}, {"step": "2 N* → N2*", "times": "2", "rev-vdW-DF2": [1.75, 1.91, -6.9, -3.4, -0.9], "r²SCAN+rVV10": [1.78, 1.98, -7.8, -4.1, -1.5], "optB88-vdW": [1.78, 1.94, -7.2, -3.7, -1.1], "RPBE": [1.71, 1.89, -6.8, -3.3, -0.8], "bonds_at_the_saddle": "N–N 1.68 Å", "log10_prefactor": 13.3}, {"step": "N2* → N2(g)", "times": "2", "rev-vdW-DF2": [1.41, 1.41, 1.6, 4.1, 5.9], "r²SCAN+rVV10": [1.54, 1.54, 0.1, 2.9, 4.9], "optB88-vdW": [1.26, 1.26, 3.2, 5.4, 7.0], "RPBE": [0.43, 0.43, 12.0, 12.7, 13.1], "log10_prefactor": 16.5}, {"step": "Mo* → Mo(s)", "values": "as above"}]}, "by_thermodynamics": {"about": "Each reactant's most favourable overall reaction by itself or with the film, whatever its rate, among the calculated solids and this network's gases, by rev-vdW-DF2's free energy at 300 °C.", "Mo(N(CH3)2)4": {"reaction": "23 Mo(s) + Mo(N(CH3)2)4(g) → 8 Mo2C(s) + 4 Mo2N(s) + 12 H2(g)", "electronic energy, and free energy at 200, 300 and 400 °C with each gas at 1 bar, in eV": {"rev-vdW-DF2": [-6.61, -15.47, -16.73, -18.03], "r²SCAN+rVV10": [-4.98, -13.84, -15.09, -16.4], "optB88-vdW": [-6.14, -14.99, -16.25, -17.55], "RPBE": [-2.38, -11.24, -12.49, -13.79]}, "agreement": "The functionals agree on the sign at 300 °C, where they differ by up to 4.24 eV, or 28% of its mean size."}, "SiH4": {"reaction": "3 Mo(s) + SiH4(g) → Mo3Si(s) + 2 H2(g)", "electronic energy, and free energy at 200, 300 and 400 °C with each gas at 1 bar, in eV": {"rev-vdW-DF2": [-1.44, -1.94, -2.03, -2.13], "r²SCAN+rVV10": [-1.55, -2.05, -2.14, -2.23], "optB88-vdW": [-1.19, -1.69, -1.78, -1.88], "RPBE": [-1.24, -1.74, -1.83, -1.93]}, "agreement": "The functionals agree on the sign at 300 °C, where they differ by up to 0.36 eV, or 19% of its mean size."}}, "decomposition_in_the_gas": {"method": "Single points in Gaussian bases in our DFT code, on PBE0-D3(BJ) structures, for the single steps that a search with the learned potential OrbMol-v2 found likeliest. Saddles have transition-state theory's rates, and bonds that break without one a ceiling, from rejoining at every collision. The rates are for 10 Pa of the vapour in 100 Pa of N2, and are forward ones alone, so less is lost where the products rejoin. Surfaces, chains and routes of several steps aren't counted, and can be far faster. Against 5 measured rates of silanes' and aluminium alkyls' eliminations at high pressure, the rates were off by a mean factor of 18.1 in ωB97M-V, 19.8 in PBE0-D3(BJ) and 86.0 in r²SCAN-D4. As free-energy barriers, in ωB97M-V, 8 differences between them of over 0.2 eV (0.68 on average) were 29% off, and 100% had the right sign. So ωB97M-V missed our pass mark (tenfold, with differences under 50% off and 85% right in sign). No transition metal's rate was checked, nor the slowing at low pressure. These rates aren't in the simulation.", "Mo(N(CH3)2)4": {"fastest_at_400_°C": "Mo(N(CH3)2)4 → Mo(N(CH3)2)3(CH3N) + CH3", "log10 of a ceiling on the calculated channels' forward rate per second at 200, 300 and 400 °C": {"ωB97M-V": [-1.0, 2.5, 5.1], "PBE0-D3(BJ)": [0.7, 4.1, 6.2], "r²SCAN-D4": [4.8, 6.6, 6.8], "ωB97M(2)": [0.7, 4.1, 6.2]}}, "SiH4": {"fastest_at_400_°C": "SiH4 → SiH2 + H2", "doubts": ["This molecule is one of the check's. At 837 °C and high pressure, ωB97M-V's rate for single molecules is 7.4 times too slow."], "log10 of the calculated channels' forward rate per second at 200, 300 and 400 °C": {"ωB97M-V": [-13.9, -9.4, -6.3], "PBE0-D3(BJ)": [-14.8, -10.2, -6.9], "r²SCAN-D4": [-15.2, -10.5, -7.2], "ωB97M(2)": [-14.9, -10.2, -7.0], "CCSD(T)": [-14.4, -9.8, -6.7]}}}}, "simulated_growth": {"about": "Simulated every 25 °C. Growth is the metal's atoms a nm² in the last cycle, and counts from 0.15. It's unlimited, as in chemical vapour deposition, if it's over 30 or if a dose of the precursor by itself still deposits over a quarter as much after 200 to 1,900 s of it, on the shared steps, which lack any traps or routes that this cycle's add. That deposit may then still be changing, by tenfold or more. What one reactant deposits otherwise is named at about that share, and etching is a net loss of the metal. Such rates assume an endless supply of gas. Self-limited growth needn't be saturated, since the cycle may clear the residues that stop a reactant by itself. A window is where growth is self-limited, the metal's share of the deposit is within 9 at.% of the film's, the precursor doesn't go on depositing with its residues, and no foreign solid is named. One is named only if it's favoured at the end of every dose (in unlimited growth, of the precursor's), among the elements and the incomplete set of compounds, nearly all binary, that were calculated. The face also has to hold over one atom a nm² of each of its foreign elements, even if only in whole ligands, so a solid may be favoured within a window too. Of several, the one that gains most for each of its atoms is named, though another may be more stable. All four functionals put every checked deposition from a halide, a carbonyl or RuO4 too far uphill, by about half of its enthalpy's mean size, so a lack of growth, or etching, may be false even where they agree.", "doubt": "The precursor's carbon has no sink in the model's main runs, so any that stays shuts the face, and limits the growth by assumption. A lack of deposition by the precursor alone, or a window's upper end, is therefore no sign that it's stable. In the other limit, if its carbon can also become graphite with no barrier, which may be too easy, the precursor alone first goes on depositing at 225 °C in rev-vdW-DF2. Only bare C atoms and chains become graphite, so any other fragments can jam the face, and delay that by over 100 K.", "rev-vdW-DF2": {"outcomes": {"50 °C": "no growth of Mo, with solid C favoured", "75 to 125 °C": "no growth of Mo, with solid SiC favoured", "150 to 200 °C": "no growth of Mo, with solid Si3N4 favoured", "225 to 650 °C": "no growth of Mo, with solid MoSi2 favoured"}, "°C": [100, 150, 200, 250, 300, 350, 400], "Mo in a cycle": [0, 0, 0.0076, 0, 0, 0, 0], "Mo from the precursor alone, with no sink for its carbon": [0, 0, 0.0052, 0.016, 0.0051, 0, 0], "Mo from the precursor alone, if its residues can form solids, and its carbon graphite, with no barrier": [0.013, 0.007, 0.056, 0.54, 3.3, 11, 14], "C left in broken ligands by its first dose": [9.5, 8.7, 7.9, 7.2, 7.8, 10, 11], "at_400_°C_where_the_cycles_give_no_growth": {"left_on_each_nm2": {"Si*": 18, "C2*": 5.8, "Mo*": 0.97}, "most_limiting_step": "None was confirmed. Making Mo(N(CH3)2)4* → Mo(N(CH3)2)3* + N(CH3)2* ten times faster both ways raises the growth a few cycles later from 0.00068 to 0.0025, the most of 13 tried that pile up no residue, but that gain fades. Over the last 20 of 200 more cycles the mean growth is 0.00019 with that haste, and 0.00012 without. No other step was followed so long."}}, "r²SCAN+rVV10": {"outcomes": {"50 °C": "no growth of Mo, with solid C favoured", "75 °C": "no growth of Mo, with solid SiC favoured", "100 to 225 °C": "no growth of Mo, with solid Si3N4 favoured", "250 to 650 °C": "no growth of Mo, with solid MoSi2 favoured"}, "°C": [100, 150, 200, 250, 300, 350, 400], "Mo in a cycle": [0, 0, 0, 0.0054, 0, 0, 0], "Mo from the precursor alone, with no sink for its carbon": [0, 0, 0, 0, 0.0067, 0, 0], "Mo from the precursor alone, if its residues can form solids, and its carbon graphite, with no barrier": [0.023, 0.0077, 0.015, 0.21, 1.6, 6.7, 12], "C left in broken ligands by its first dose": [8.6, 8.6, 8.4, 7.8, 8.0, 9.1, 11], "at_400_°C_where_the_cycles_give_no_growth": {"left_on_each_nm2": {"Si*": 18, "C2*": 5.8, "Mo*": 0.56}, "most_limiting_step": "None was confirmed. Making Mo(N(CH3)2)4* → Mo(N(CH3)2)3* + N(CH3)2* ten times faster both ways raises the growth a few cycles later from 8.5e-05 to 0.00052, the most of 14 tried that pile up no residue, but that gain fades. Over the last 20 of 200 more cycles the mean growth is 4.4e-05 with that haste, and 2.5e-05 without. No other step was followed so long."}}, "optB88-vdW": {"outcomes": {"50 °C": "no growth of Mo, with solid C favoured", "75 to 100 °C": "no growth of Mo, with solid SiC favoured", "125 to 225 °C": "no growth of Mo, with solid Si3N4 favoured", "250 °C": "no growth of Mo, with solid SiC favoured", "275 to 575 °C": "no growth of Mo, with solid MoSi2 favoured", "600 to 650 °C": "no growth of Mo, with solid Si favoured"}, "°C": [100, 150, 200, 250, 300, 350, 400], "Mo in a cycle": [0, 0, 0.012, 0.01, 0, 0, 0], "Mo from the precursor alone, with no sink for its carbon": [0, 0, 0, 0.028, 0.012, 0, 0], "Mo from the precursor alone, if its residues can form solids, and its carbon graphite, with no barrier": [0.049, 0.044, 0.053, 0.33, 1.7, 9.3, 42], "still_changing_in_the_last_cycle": "200 °C", "C left in broken ligands by its first dose": [9.7, 9.0, 8.7, 7.3, 7.7, 9.5, 11], "at_400_°C_where_the_cycles_give_no_growth": {"left_on_each_nm2": {"Si*": 18, "C2*": 5.8, "Mo*": 1.2}, "most_limiting_step": "None was confirmed. Making Mo(N(CH3)2)4* → Mo(N(CH3)2)3* + N(CH3)2* ten times faster both ways raises the growth a few cycles later from 0.0011 to 0.0038, the most of 13 tried that pile up no residue, but that gain fades. Over the last 20 of 200 more cycles the mean growth is 0.00052 with that haste, and 0.0004 without. No other step was followed so long."}}, "RPBE": {"outcomes": {"50 to 650 °C": "no growth of Mo, with solid MoSi2 favoured"}, "°C": [100, 150, 200, 250, 300, 350, 400], "Mo in a cycle": [0, 0, 0, 0, 0, 0, 0], "Mo from the precursor alone, with no sink for its carbon": [0, 0, 0, 0, 0, 0, 0], "Mo from the precursor alone, if its residues can form solids, and its carbon graphite, with no barrier": [0, 0, 0, 0, 0, 0, 0], "C left in broken ligands by its first dose": [3.7, 2.8, 2.1, 1.5, 1.1, 0.78, 0.59], "at_400_°C_where_the_cycles_give_no_growth": {"left_on_each_nm2": {"Si*": 18, "C2*": 2.5, "Mo*": 1.9, "C*": 0.31}, "most_limiting_step": "The face is still slowly filling with C, of which the doses remove less than they bring."}}, "rev-vdW-DF2, if every adsorbate crowds every other": {"50 to 150 °C": "no growth of Mo, with solid MoSi2 favoured", "175 to 650 °C": "no growth of Mo, with solid MoSi2 favoured; the precursor by itself deposits more if its residues can form MoC"}}, "one_simulated_cycle": {"about": "Cycle 100 of rev-vdW-DF2's simulation at 400 °C, on each nm². Only the largest amounts are given.", "doses": [{"dose": "Mo(N(CH3)2)4", "gases_given_off_less_taken_up": {}, "left_after_its_purge": {"Si*": 18, "C2*": 5.8, "Mo*": 0.97}}, {"dose": "SiH4", "gases_given_off_less_taken_up": {}, "left_after_its_purge": {"Si*": 18, "C2*": 5.8, "Mo*": 0.97}}]}, "simulated_window_up_to_400_°C": {"rev-vdW-DF2": "none", "r²SCAN+rVV10": "none", "optB88-vdW": "none", "RPBE": "none", "agreement": "No functional has one.", "rev-vdW-DF2, if every adsorbate crowds every other": "none", "rev-vdW-DF2, if the steps whose tops weren't found have no barrier": "none"}}